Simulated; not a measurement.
{"property": "XPS core-level shifts at a defect", "host": "β-Si₃N₄", "formula": "Si3N4", "space_group": "P6_3/m", "defect": "Sn on a site of Si", "symbol": "Sn_Si(-2)", "charge": -2, "series": ["Core-level shifts of Sn in β-Si₃N₄", "Core-level shifts of the host's atoms around a guest on a site of Si in β-Si₃N₄"], "method": "Every value is calculated by DFT, and not measured, in the plane-wave PAW program VASP 6.6.1. The cell has 168 sites, on a lattice from r²SCAN in our DFT code, with one mean-value k-point, a cutoff of 410 eV and the PAW files N, Si_GW and Sn_d. The start is the lowest state of this charge in an earlier search of many sites, shapes and spins, in r²SCAN and HSE06. Its relaxation is in the meta-GGA r²SCAN, as a closed shell. That state's bonds, charges and core levels are used to choose at most three atoms, within 5.5 Å of the defect. On that structure, r²SCAN, the screened hybrid HSE06 and the GGA PBEsol give each one's binding energy as the difference of two total energies (ΔSCF), without and with a whole core hole. Its electron leaves the cell, the valence electrons relax, and the atoms and the other core electrons are held. The hole has no spin, and there is no spin–orbit coupling. Such an energy holds a constant of the PAW file, so only its shift is given, from a reference in the same supercell. Our own code aligns each cell with the perfect one by its far atoms' core levels, and takes out the potential of a charged defect's images, as Kumagai and Oba's point charges (Phys. Rev. B 89, 195205) in the crystal's calculated static permittivity. Bader charges are from critic2, with the smooth valence density summed in the whole density's basins, so they can differ from all-electron ones. The warm-ups start from neutral atoms' density, which in a charged cell draws a harmless warning from VASP's mixer (BRMIX).", "definitions": "A positive shift is to a higher binding energy. It's that between two peaks of one sample, with one Fermi level, in the limit of few defects. A defect that moves the Fermi level also moves all the peaks together, which isn't counted. A charged defect's own potential is counted, with no screening by free carriers or by a nearby defect of the other sign. The initial-state part is from the Kohn–Sham core level in the ground state, and the screening part is the rest, which is negative where the electrons screen the hole better than at the reference. The final state is the one that an SCF with a closed shell reached, and there are no satellites, widths or intensities. Few atoms lie beside a dilute defect, so a shift doesn't show that its peak could be seen. A small v is a vacancy.", "lab_check": "This method missed its lab check, whose mark was a mean miss of 25%. On 36 shifts of a host's atom with one or two known bonds changed, r²SCAN's mean miss was 0.63 eV, or 56% of the measured shifts' mean size (59% in HSE06 and 52% in PBEsol). Of the 34 that were measured at 0.3 eV or more, it gave 33 the right sign and 1 almost no shift, but it gave the smaller shift of Si–H in silicon the wrong sign. All are lines of O, C, Si, Ge or As, so no metal's line was checked, and none was measured at a lone defect in a bulk crystal. They are of the same bond at a surface, at an interface or in a film, where its strain, screening and charge differ. Our shift was too large in 13 of the 14 where our defect was charged (mostly O–H), and too small in 15 of the 22 where it was neutral. On 6 shifts between two forms of a guest, mostly in heavily doped or implanted samples, r²SCAN's mean miss was 2.55 eV (89%), with every sign right. Most of that miss is from two shifts in SiO₂ between forms of opposite charge, which it made about 2.5 times too large.", "known_error": "In our tests in r²SCAN, a cell about twice as large moved 35 shifts at 16 charged defects by a mean 0.02 eV (1.5% of their mean size) and at most 0.08, and 12 shifts at 6 neutral ones by a mean 0.04 eV (6%) and at most 0.15, at a deep defect in silicon. A cutoff of 600 eV with harder PAW files for the light elements moved 20 shifts by a mean 0.01 eV (0.7%). Like atoms' core levels in the perfect cells differ by up to 0.04 eV, and mostly by under 0.01, so a shift of under 0.1 eV means little. Searching 61 defects again, with three times the random moves, found a lower state at 7 of their 183 stable charges (4%).", "lines": [{"line": "Sn 3d", "atom": "Sn1", "which": "the defect's own Sn", "neighbours_in_r²SCAN": "4 N at 2.12 to 2.58 Å", "Bader_charge_in_r²SCAN_e": 1.18, "against": "the line of Sn_Si(0) in the same crystal", "shift_eV": {"r²SCAN": -2.48, "HSE06": -2.47, "PBEsol": -2.39}, "agreement_between_methods": "The three methods agree on the sign. They span 0.09 eV, or 4% of their mean size.", "parts_in_r²SCAN_eV": {"initial_state": -2.31, "screening": -0.17}, "alignment_and_images_included_in_r²SCAN_eV": -0.86, "reference_sites_in_r²SCAN": [{"neighbours": "4 N at 1.97 to 1.98 Å", "Bader_charge_e": 2.17}]}, {"line": "N 1s", "atom": "N5", "which": "the N whose bonds the defect changes most, or one of several such, which is on or near a site of its own, 2.0 Å from the nearest part of the defect", "neighbours_in_r²SCAN": "2 Si at 1.68 Å and 1 Sn at 2.12 Å", "Bader_charge_in_r²SCAN_e": -2.15, "against": "the line of N on the same kind of site in the perfect crystal", "shift_eV": {"r²SCAN": -2.33, "HSE06": -2.32, "PBEsol": -2.23}, "shift_from_the_mean_line_of_all_its_sites_eV": {"r²SCAN": -2.22, "HSE06": -2.22, "PBEsol": -2.13}, "agreement_between_methods": "The three methods agree on the sign. They span 0.10 eV, or 4% of their mean size.", "parts_in_r²SCAN_eV": {"initial_state": -1.98, "screening": -0.35}, "alignment_and_images_included_in_r²SCAN_eV": -0.75, "reference_sites_in_r²SCAN": [{"is_this_atom's": true, "share": 0.75, "neighbours": "3 Si at 1.73 to 1.74 Å", "Bader_charge_e": -2.31, "shift_from_the_mean_eV": 0.1}, {"share": 0.25, "neighbours": "3 Si at 1.73 Å", "Bader_charge_e": -2.31, "shift_from_the_mean_eV": -0.3}]}, {"line": "N 1s", "atom": "N2", "which": "of the N at and around the defect, the one with the largest initial-state shift, which is on or near a site of its own, 1.8 Å from the nearest part of the defect", "neighbours_in_r²SCAN": "2 Si at 1.62 Å", "Bader_charge_in_r²SCAN_e": -2.2, "against": "the line of N on the same kind of site in the perfect crystal", "shift_eV": {"r²SCAN": -3.52, "HSE06": -3.56, "PBEsol": -3.37}, "shift_from_the_mean_line_of_all_its_sites_eV": {"r²SCAN": -3.82, "HSE06": -3.86, "PBEsol": -3.66}, "agreement_between_methods": "The three methods agree on the sign. They span 0.19 eV, or 5% of their mean size.", "parts_in_r²SCAN_eV": {"initial_state": -3.36, "screening": -0.16}, "alignment_and_images_included_in_r²SCAN_eV": -0.73, "reference_sites_in_r²SCAN": [{"share": 0.75, "neighbours": "3 Si at 1.73 to 1.74 Å", "Bader_charge_e": -2.31, "shift_from_the_mean_eV": 0.1}, {"is_this_atom's": true, "share": 0.25, "neighbours": "3 Si at 1.73 Å", "Bader_charge_e": -2.31, "shift_from_the_mean_eV": -0.3}]}], "structure_in_r²SCAN": {"shape": "One Sn lies between the sites, with 4 N at 2.12 to 2.58 Å. A 4-fold site of Si is empty, 1.80 Å from the Sn.", "largest_force_eV_per_Å": 0.02, "triplet_above_the_closed_shell_at_this_structure_and_k_point_eV": 3.13, "nearest_and_most_shifted_atoms": {"columns": "atom, x, y and z (Å from the defect's middle), Bader charge (e), and initial-state shift (eV; N 1s, Si 2p and Sn 3d) from its own site in the perfect crystal, or for one of the defect's own atoms from its reference", "rows": ["Sn1 -0.750 -0.493 0.001 +1.18 -2.31", "N2 2.430 1.204 0.000 -2.20 -3.36", "N3 -0.258 0.941 -1.550 -2.15 -1.94", "N4 -0.258 0.941 1.553 -2.15 -1.94", "N5 1.151 -1.424 0.002 -2.15 -1.98", "N6 -2.574 1.329 -0.001 -2.31 -0.68", "Si7 0.713 0.487 -2.839 +3.08 -1.17", "Si8 0.713 0.486 2.842 +3.08 -1.17", "Si9 -1.725 1.754 1.505 +3.08 -1.15", "Si10 -1.726 1.754 -1.507 +3.08 -1.16", "Si11 1.066 -2.258 -1.449 +3.08 -1.23", "Si12 1.065 -2.259 1.452 +3.08 -1.24", "Si13 2.539 2.818 -0.002 +3.07 -1.86", "Si14 3.667 0.160 -0.001 +3.07 -1.85", "N15 -0.397 -3.248 -1.464 -2.32 -0.74", "N16 -0.397 -3.248 1.467 -2.32 -0.74"]}, "references": {"Sn_Si(0)": "One Sn lies on a 4-fold site of Si, with 4 N at 1.97 to 1.98 Å."}, "primitive_cell_Å": ["0.0000 0.0000 -2.9061", "3.8027 -6.5865 0.0000", "-7.6055 0.0000 0.0000"], "supercell_matrix": [[0, 2, 1], [0, 1, -1], [-4, -1, 0]], "nearest_image_Å": 13.2}, "run_times": ["r²SCAN relaxation in VASP, with core levels and a triplet's single point, 2 runs (168 atoms): 380 to 861 s each on 16 vCPUs (AMD EPYC, Intel Xeon).", "r²SCAN relaxation of the perfect cell in VASP, with core levels and Bader charges (168 atoms): 447 s on 16 vCPUs (AMD EPYC).", "r²SCAN single point in VASP, and its Bader charges in critic2, 3 runs (168 atoms): 166 to 265 s each on 16 vCPUs (AMD EPYC, Intel Xeon).", "r²SCAN single points without a core hole and with each, in VASP, from a semilocal warm-up, 3 runs (168 atoms): 614 to 747 s each on 16 vCPUs (AMD EPYC, Intel Xeon).", "HSE06 single point without a core hole, in VASP, from a semilocal warm-up, 3 runs (168 atoms): 684 to 872 s each on 16 vCPUs (AMD EPYC, Intel Xeon).", "HSE06 single point with a core hole, in VASP, from a semilocal warm-up, 6 runs (168 atoms): 758 to 1,417 s each on 16 vCPUs (AMD EPYC, Intel Xeon).", "PBEsol single points without a core hole and with each, in VASP, from a semilocal warm-up, 3 runs (168 atoms): 186 to 511 s each on 16 vCPUs (AMD EPYC, Intel Xeon).", "PBEsol single point without a core hole, in VASP, from a semilocal warm-up (168 atoms): 168 s on 16 vCPUs (AMD EPYC)."]}